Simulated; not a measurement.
{"formula": "BaZn(BO3)F", "space_group": "P-6", "property": "phonon spectrum", "method": {"name": "harmonic phonons by finite displacements in r²SCAN", "program": "The DFT code for the forces and phonopy 4.13 for the interpolation, with our own scripts for the force constants and sums", "known_error": "In our tests of r²SCAN on insulators without moments, the highest optical frequency at Γ, without any longitudinal shift, was typically 1.3% from the measured one (91 crystals) and the entropy at 298 K 1.2% (62), with nine in ten within about 6 and 4%, but one soft polar mode was 30% too low."}, "notes": ["The force constants are from frozen waves at 4 distinct wavevectors, on a superlattice that is at least 8 Å across.", "The LO–TO splitting is from Born charges and ε∞ found by perturbation theory with r²SCAN.", "The optical frequencies at Γ are without the shift of the longitudinal modes.", "On a superlattice under 10 Å across the displacements may be off by 5% or more, since it has few of the long waves on which they rest.", "The sums over the modes are given whether or not the crystal survives to each temperature, and leave out anharmonicity and thermal expansion.", "An instability between the calculated wavevectors could be missed, as could a weak one to a uniform strain.", "The Debye temperature is that of a Debye spectrum with the same mean frequency, and can lie far from the usual one, which rests on the sound waves.", "The dispersion's lines are in the reciprocal axes of the conventional cell, and run from Γ up to the wave that doubles the primitive cell. A point with * is interpolated, which is least sure for the lowest branches, and can make a real mode imaginary. At ζ = 0 the longitudinal modes have their shift for that direction. On a superlattice under 10 Å across, a low mode with * can be off by half or more, as one was in our test of HfVGe.", "The remaining notes are on the crystal's structure and ground state.", "The gap in r²SCAN is typically 20 to 30% too narrow, by our tests."], "values": {"has_imaginary_modes": false, "highest_frequency_cm-1": 1348, "optical_frequencies_at_gamma_cm-1": [119, 119, 127, 170, 170, 176, 210, 210, 309, 309, 339, 392, 655, 655, 733, 945, 1252, 1252], "highest_longitudinal_frequency_at_gamma_cm-1": 1348, "frequencies_at_zone_boundary_cm-1": {"A": [42, 42, 99, 99, 103, 103, 145, 165, 253, 253, 293, 302, 308, 308, 432, 655, 655, 750, 943, 1252, 1252], "L": [48, 77, 92, 103, 106, 139, 171, 172, 241, 253, 258, 307, 325, 363, 393, 638, 649, 745, 947, 1265, 1290], "M": [68, 75, 96, 101, 107, 122, 178, 182, 200, 210, 225, 318, 337, 345, 390, 642, 654, 734, 949, 1276, 1335]}, "dispersion_cm-1": {"(ζ, 0, 0)": {"ζ = 0": [0, 0, 0, 119, 127, 142, 170, 176, 186, 210, 210, 309, 339, 378, 392, 655, 661, 733, 945, 1252, 1348], "ζ = 1/8*": [21, 27, 52, 118, 124, 140, 171, 176, 189, 209, 210, 311, 340, 364, 398, 653, 660, 734, 945, 1256, 1346], "ζ = 1/4*": [41, 51, 88, 116, 117, 132, 174, 178, 200, 205, 210, 316, 342, 344, 400, 649, 657, 734, 947, 1264, 1342], "ζ = 3/8*": [59, 69, 100, 107, 111, 121, 177, 180, 202, 210, 218, 318, 336, 344, 394, 644, 655, 734, 949, 1272, 1337], "ζ = 1/2": [68, 75, 96, 101, 107, 122, 178, 182, 200, 210, 225, 318, 337, 345, 390, 642, 654, 734, 949, 1276, 1335]}, "(ζ, ζ, 0)": {"ζ = 0": [0, 0, 0, 119, 127, 142, 170, 176, 186, 210, 210, 309, 339, 378, 392, 655, 661, 733, 945, 1252, 1348], "ζ = 1/6*": [47, 52, 97, 114, 114, 129, 179, 179, 203, 204, 210, 313, 343, 343, 399, 648, 654, 734, 948, 1269, 1338], "ζ = 1/4*": [62, 68, 100, 101, 111, 124, 182, 190, 201, 209, 216, 302, 345, 349, 393, 645, 649, 734, 950, 1286, 1325], "ζ = 1/3*": [57, 82, 88, 101, 111, 124, 183, 199, 200, 208, 216, 293, 346, 355, 389, 644, 647, 734, 951, 1305, 1307], "ζ = 1/2": [68, 75, 96, 101, 107, 122, 178, 182, 200, 210, 225, 318, 337, 345, 390, 642, 654, 734, 949, 1276, 1335]}, "(0, 0, ζ)": {"ζ = 0": [0, 0, 0, 119, 119, 131, 170, 170, 210, 210, 308, 309, 309, 375, 392, 655, 655, 747, 945, 1252, 1252], "ζ = 1/8*": [21, 21, 49, 115, 115, 138, 156, 156, 222, 222, 306, 309, 309, 356, 406, 655, 655, 747, 945, 1252, 1252], "ζ = 1/4*": [40, 40, 94, 102, 102, 135, 135, 153, 238, 238, 301, 309, 309, 331, 420, 655, 655, 749, 944, 1252, 1252], "ζ = 3/8*": [46, 46, 93, 93, 117, 117, 129, 164, 249, 249, 295, 308, 308, 310, 429, 655, 655, 750, 944, 1252, 1252], "ζ = 1/2": [42, 42, 99, 99, 103, 103, 145, 165, 253, 253, 293, 302, 308, 308, 432, 655, 655, 750, 943, 1252, 1252]}}, "density_of_states": {"bin_width_cm-1": 100, "percent_of_modes": [15, 24, 15, 16, 1, 0, 10, 5, 0, 5, 0, 0, 7, 2]}, "mean_frequency_cm-1": 407, "mean_frequency_by_element_cm-1": {"Ba": 97, "Zn": 191, "B": 903, "O": 483, "F": 207}, "debye_temperature_of_the_mean_frequency_K": 780, "widest_gap_cm-1": 301, "branch_groups": [{"branches": 14, "range_cm-1": [0, 378], "kinetic_energy_percent": {"O": 34, "Ba": 21, "F": 21, "Zn": 20}}, {"branches": 1, "range_cm-1": [389, 432], "kinetic_energy_percent": {"O": 72, "Zn": 15, "F": 11}}, {"branches": 2, "range_cm-1": [638, 661], "kinetic_energy_percent": {"O": 91}}, {"branches": 1, "range_cm-1": [733, 750], "kinetic_energy_percent": {"B": 80, "O": 20}}, {"branches": 1, "range_cm-1": [943, 951], "kinetic_energy_percent": {"O": 100}}, {"branches": 2, "range_cm-1": [1252, 1348], "kinetic_energy_percent": {"B": 73, "O": 27}}], "zero_point_energy_meV_per_atom": 75.7, "vibrational_free_energy_meV_per_atom": {"50 K": 75, "100 K": 73, "200 K": 60, "298 K": 40, "600 K": -56, "1000 K": -237}, "vibrational_entropy_J_per_K_mol_atoms": {"50 K": 2.4, "100 K": 7.5, "200 K": 16.3, "298 K": 23.0, "600 K": 37.3, "1000 K": 49.0}, "isochoric_heat_capacity_J_per_K_mol_atoms": {"50 K": 4.7, "100 K": 10.0, "200 K": 15.4, "298 K": 18.2, "600 K": 22.2, "1000 K": 23.8}, "isochoric_specific_heat_at_298_K_J_per_g_K": 0.455, "mean_on_site_force_constant_N_per_m": {"Ba": 93, "Zn": 189, "B": 627, "O": 320, "F": 62}, "rms_displacement_along_one_axis_at_298_K_Å": {"Ba": 0.095, "Zn": 0.088, "B": 0.085, "O": 0.108, "F": 0.159}, "rms_displacement_along_one_axis_at_0_K_Å": {"Ba": 0.038, "Zn": 0.043, "B": 0.053, "O": 0.061, "F": 0.078}, "rms_displacement_by_axis_at_298_K_Å": {"Ba": {"c": 0.085, "perpendicular to c": 0.1}, "Zn": {"c": 0.095, "perpendicular to c": 0.085}, "B": {"c": 0.098, "perpendicular to c": 0.078}, "O": {"c": 0.144, "perpendicular to c": 0.084}, "F": {"c": 0.093, "perpendicular to c": 0.184}}}, "structure": {"cell": {"a": 5.062, "c": 4.294}, "sites": [["Ba", "1a", 0, 0, 0], ["Zn", "1d", "1/3", "2/3", 0.5], ["B", "1f", "2/3", "1/3", 0.5], ["O", "3k", 0.3837, 0.074, 0.5], ["F", "1c", "1/3", "2/3", 0]], "relaxed_in": "r²SCAN", "starting_structure": "a measured one from the Crystallography Open Database"}, "ground_state": {"method": "r²SCAN", "program": "dft", "energy_above_hull_meV_per_atom": 8, "magnetic_order": "none"}, "notes_on_the_results": {"notes": ["The zone's boundary is listed only where a wave doubles the cell. The softest mode there has 41% of its kinetic energy on Ba, 35% on F and 24% on O. F moves furthest."]}, "run_times": {"this_property": ["r²SCAN single point, 43 runs: from 10 s (7 atoms, 6×6×6 k-mesh) to 29 s (14 atoms, 108 k-points) on 4 vCPUs (AMD EPYC), summing to 16 min.", "r²SCAN DFPT permittivity and Born charges with their ground state (7 atoms, 150 k-points, further k-points of its own for the field's response): 13 s on 4 vCPUs (AMD EPYC).", "phonopy, phonon spectrum and thermal properties from given force constants (7 atoms): 2 s on 4 vCPUs (Intel Xeon).", "phonopy, phonon density of states from given force constants (7 atoms): 2 s on 4 vCPUs (Intel Xeon).", "phonopy, phonon dispersion from given force constants (7 atoms): 1 s on 4 vCPUs (Intel Xeon).", "Together these used 64 vCPU-minutes."]}}